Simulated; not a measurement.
{"formula": "LaMg2Ni", "space_group": "Cmcm", "property": "phonon spectrum", "method": {"name": "harmonic phonons by finite displacements in r²SCAN", "program": "The DFT code for the forces and phonopy 4.13 for the interpolation, with our own scripts for the force constants and sums", "known_error": "In our tests on crystals that r²SCAN makes metals without moments, the entropy at 298 K was typically 2% from the measured one and at worst 13% too low (13 crystals), the highest optical frequency at Γ, without any longitudinal shift, typically 4% and at worst 14% (14), and the zone's boundary wasn't tested."}, "notes": ["The force constants are from frozen waves at 12 distinct wavevectors, on a superlattice that is at least 16 Å across.", "The electrons are smeared by 0.15 eV, which weakens any anomaly that comes from the Fermi surface.", "The sums over the modes are given whether or not the crystal survives to each temperature, and leave out anharmonicity, thermal expansion and the electrons' part.", "The k-points can move a metal's low modes far: in our tests a denser mesh raised one by half in one metal, and made a large imaginary one real in another.", "An instability that the Fermi surface causes between the calculated wavevectors could be missed, as could a weak one to a uniform strain.", "The Debye temperature is that of a Debye spectrum with the same mean frequency, and can lie far from the usual one, which rests on the sound waves.", "The dispersion's lines are in the reciprocal axes of the conventional cell, and run from Γ up to the wave that doubles the primitive cell. A point with * is interpolated, which is least sure for the lowest branches, and can make a real mode imaginary.", "Wavevectors q are in the reciprocal axes of the conventional cell. After ≡ comes the shortest equivalent one."], "structure": {"cell": {"a": 4.308, "b": 10.076, "c": 8.223}, "sites": [["La", "4c", 0, 0.0549, 0.25], ["Mg", "8f", 0, 0.3425, 0.0546], ["Ni", "4c", 0, 0.7818, 0.25]], "relaxed_in": "r²SCAN", "starting_structure": "a measured one from the Crystallography Open Database"}, "values": {"has_imaginary_modes": false, "highest_frequency_cm-1": 266, "optical_frequencies_at_gamma_cm-1": [68, 80, 90, 90, 93, 97, 101, 110, 141, 174, 185, 193, 204, 208, 210, 233, 235, 254, 260, 260, 263], "frequencies_at_zone_boundary_cm-1": {"q = (1, 0, 0) ≡ (0, 1, 0)": [46, 62, 70, 73, 87, 87, 88, 90, 98, 100, 119, 141, 190, 194, 196, 202, 202, 219, 224, 249, 249, 252, 256, 258], "q = (0, 0, 1/2)": [53, 53, 60, 60, 68, 68, 95, 95, 95, 95, 115, 115, 183, 183, 196, 196, 209, 209, 235, 235, 257, 257, 262, 262], "q = (1/2, 1/2, 0)": [56, 61, 67, 67, 73, 82, 88, 88, 118, 121, 123, 124, 172, 178, 182, 187, 205, 215, 228, 235, 252, 257, 258, 266], "q = (1/2, 1/2, 1/2)": [57, 57, 72, 72, 78, 78, 88, 88, 109, 109, 132, 132, 178, 178, 181, 181, 212, 212, 231, 231, 256, 256, 263, 263], "q = (1, 0, 1/2) ≡ (0, 1, 1/2)": [60, 60, 68, 68, 89, 89, 97, 97, 103, 103, 119, 119, 192, 192, 200, 200, 207, 207, 236, 236, 253, 253, 257, 257]}, "dispersion_cm-1": {"(ζ, 0, 0)": {"ζ = 0": [0, 0, 0, 68, 80, 90, 90, 93, 97, 101, 111, 141, 174, 185, 193, 204, 208, 210, 233, 235, 254, 260, 261, 263], "ζ = 1/4*": [41, 56, 61, 69, 73, 77, 89, 93, 102, 110, 116, 134, 176, 181, 187, 189, 209, 211, 233, 233, 257, 257, 263, 265], "ζ = 1/2*": [52, 66, 68, 73, 75, 79, 83, 93, 119, 120, 122, 124, 173, 177, 179, 186, 205, 214, 228, 236, 252, 258, 261, 263], "ζ = 3/4*": [56, 70, 72, 77, 83, 88, 94, 95, 101, 105, 116, 135, 183, 185, 194, 195, 202, 217, 224, 241, 253, 254, 256, 261], "ζ = 1": [46, 62, 70, 73, 87, 87, 88, 90, 98, 100, 119, 141, 190, 194, 196, 202, 202, 219, 224, 249, 249, 252, 256, 258]}, "(0, ζ, 0)": {"ζ = 0": [0, 0, 0, 68, 80, 90, 90, 93, 97, 101, 111, 141, 174, 185, 193, 204, 208, 210, 233, 235, 254, 260, 261, 263], "ζ = 1/4*": [12, 24, 35, 70, 80, 88, 90, 91, 98, 100, 112, 141, 177, 187, 193, 204, 207, 211, 230, 238, 254, 259, 260, 262], "ζ = 1/2*": [26, 45, 66, 71, 81, 81, 88, 90, 97, 99, 115, 141, 183, 191, 193, 203, 204, 214, 228, 243, 253, 254, 259, 259], "ζ = 3/4*": [39, 61, 66, 76, 85, 87, 88, 91, 91, 100, 118, 141, 188, 193, 195, 202, 203, 217, 225, 247, 250, 252, 257, 258], "ζ = 1": [46, 62, 70, 73, 87, 87, 88, 90, 98, 100, 119, 141, 190, 194, 196, 202, 202, 219, 224, 249, 249, 252, 256, 258]}, "(0, 0, ζ)": {"ζ = 0": [0, 0, 0, 68, 80, 90, 90, 93, 97, 101, 111, 141, 174, 185, 193, 204, 208, 210, 233, 235, 254, 260, 261, 263], "ζ = 1/8*": [14, 17, 20, 69, 78, 89, 90, 93, 97, 102, 109, 138, 175, 186, 192, 204, 208, 210, 233, 235, 254, 260, 260, 262], "ζ = 1/4*": [28, 33, 39, 69, 72, 84, 91, 93, 97, 104, 104, 132, 177, 189, 190, 202, 208, 209, 234, 235, 255, 260, 261, 262], "ζ = 3/8*": [41, 48, 55, 64, 66, 78, 92, 93, 96, 98, 108, 123, 180, 187, 192, 199, 209, 209, 235, 235, 256, 259, 261, 262], "ζ = 1/2": [53, 53, 60, 60, 68, 68, 95, 95, 95, 95, 115, 115, 183, 183, 196, 196, 209, 209, 235, 235, 257, 257, 262, 262]}}, "density_of_states": {"bin_width_cm-1": 20, "percent_of_modes": [0, 1, 5, 14, 15, 9, 6, 0, 4, 12, 9, 8, 12, 5]}, "mean_frequency_cm-1": 155, "mean_frequency_by_element_cm-1": {"La": 82, "Mg": 214, "Ni": 108}, "debye_temperature_of_the_mean_frequency_K": 297, "widest_gap_cm-1": 31, "branch_groups": [{"branches": 12, "range_cm-1": [0, 141], "kinetic_energy_percent": {"Ni": 47, "La": 47}}, {"branches": 12, "range_cm-1": [172, 266], "kinetic_energy_percent": {"Mg": 94}}], "zero_point_energy_meV_per_atom": 28.8, "vibrational_free_energy_meV_per_atom": {"50 K": 28, "100 K": 23, "200 K": 2, "298 K": -31, "600 K": -173, "1000 K": -422}, "vibrational_entropy_J_per_K_mol_atoms": {"50 K": 4.7, "100 K": 13.4, "200 K": 27.1, "298 K": 36.3, "600 K": 53.2, "1000 K": 65.8}, "isochoric_heat_capacity_J_per_K_mol_atoms": {"50 K": 8.6, "100 K": 16.6, "200 K": 22.1, "298 K": 23.6, "600 K": 24.6, "1000 K": 24.8}, "isochoric_specific_heat_at_298_K_J_per_g_K": 0.383, "mean_on_site_force_constant_N_per_m": {"La": 67, "Mg": 69, "Ni": 44}, "rms_displacement_along_one_axis_at_298_K_Å": {"La": 0.11, "Mg": 0.109, "Ni": 0.123}, "rms_displacement_along_one_axis_at_0_K_Å": {"La": 0.041, "Mg": 0.06, "Ni": 0.054}, "rms_displacement_by_axis_at_298_K_Å": {"La": {"a": 0.118, "b": 0.104, "c": 0.108}, "Mg": {"a": 0.113, "b": 0.106, "c": 0.108}, "Ni": {"a": 0.124, "b": 0.136, "c": 0.109}}}, "ground_state": {"method": "r²SCAN", "program": "dft", "energy_above_hull_meV_per_atom": 0, "magnetic_order": "none"}, "notes_on_the_results": {"notes": ["The zone's boundary is listed only where a wave doubles the cell. The softest mode there has 87% of its kinetic energy on La, and moves the atoms mostly along a. La moves furthest."]}, "run_times": {"this_property": ["r²SCAN single point (8 atoms, 648 k-points): 45 s on 4 vCPUs (AMD EPYC).", "r²SCAN single point, 64 runs: from 21 s (8 atoms, 648 k-points) to 4.5 min (48 atoms, 108 k-points) on 16 vCPUs (AMD EPYC), summing to 2.3 h.", "phonopy, phonon spectrum and thermal properties from given force constants (8 atoms): 2 s on 4 vCPUs (Intel Xeon).", "phonopy, phonon density of states from given force constants (8 atoms): 1 s on 4 vCPUs (Intel Xeon).", "phonopy, phonon dispersion from given force constants (8 atoms): 1 s on 4 vCPUs (Intel Xeon).", "Together these used 36 vCPU-hours."]}}